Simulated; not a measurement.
{"formula": "La2RhCuGe2", "space_group": "P-6m2", "property": "relaxed structure and formation energy", "method": {"name": "r²SCAN", "program": "dft", "known_error": "On alloys and other crystals with few anions or none in our tests, it missed measured formation enthalpies by 0.05 eV per atom and volumes by 1.5% on average. Its competing phases and elements may have used any of our builds. Put on one zero, their energies agreed within 0.13 meV per atom in nine of ten, but about one magnetic run in fifty ended in another state."}, "notes": ["A learned potential took the relaxation's first steps, and DFT finished it. No distortion of lower symmetry was looked for, except any that an order of spins or orbitals brings, so the crystal may be unstable against one.", "The hull is built from a list of measured and predicted phases of these elements, in the same method. Most of those were relaxed by a learned potential and then loosely by DFT, which in a few left the potential's cell as it was.", "In our tests the cohesive energies of 22 transition metals missed by 0.4 eV per atom on average, and a compound carries its elements' errors in proportion.", "The states at the Fermi level are averaged over about 0.1 eV.", "A label such as Ge1 counts that element's sites, in the structure's order.", "The formation energy is relative to double hcp La, fcc Rh, fcc Cu and diamond Ge.", "Our list of phases has no other structure of this formula, so none was compared."], "values": {"formation_energy_eV_per_atom": -0.826, "energy_above_hull_meV_per_atom": 38, "cohesive_energy_eV_per_atom": 4.99, "band_gap_eV": 0.0, "states_at_fermi_level_per_eV_per_atom": 0.81, "unenhanced_sommerfeld_coefficient_mJ_per_K2_per_mol_of_atoms": 1.91, "density_g_per_cm3": 7.29, "volume_Å3_per_atom": 22.37, "magnetic_order": "none", "dimensions_of_bonding": 3, "is_polar": false, "nearest_neighbours_Å": {"Cu–Ge": 2.45, "Rh–Ge": 2.45, "La–Rh": 3.24}, "neighbours": {"La": "3 Rh at 3.24 Å, 6 Ge (3 at 3.24 and 3 at 3.28 Å) and 3 Cu at 3.28 Å", "Rh": "3 Ge at 2.45 Å and 6 La at 3.24 Å", "Cu": "3 Ge at 2.45 Å and 6 La at 3.28 Å", "Ge1": "3 Cu at 2.45 Å and 6 La at 3.28 Å", "Ge2": "3 Rh at 2.45 Å and 6 La at 3.24 Å"}, "lowest_mixture_of_other_formulas": [{"formula": "LaCuGe", "space_group": "P6_3/mmc", "share_of_atoms": 0.5, "formation_energy_eV_per_atom": -0.743, "structure_is_by_analogy": true}, {"formula": "LaRhGe", "space_group": "P2_1/c", "share_of_atoms": 0.5, "formation_energy_eV_per_atom": -0.985, "structure_is_from": "Alexandria"}], "energy_above_that_mixture_meV_per_atom": 38}, "structure": {"cell": {"a": 4.245, "c": 8.6}, "sites": [["La", "2g", 0, 0, 0.247], ["Rh", "1c", "1/3", "2/3", 0], ["Cu", "1f", "2/3", "1/3", 0.5], ["Ge", "1d", "1/3", "2/3", 0.5], ["Ge", "1e", "2/3", "1/3", 0]], "relaxed_in": "r²SCAN", "before_relaxation": {"source": "a calculated one from the Open Quantum Materials Database", "space_group": "P-6m2", "cell": {"a": 4.267, "c": 8.59}, "sites": [["La", "2g", 0, 0, 0.2465], ["Rh", "1c", "1/3", "2/3", 0], ["Cu", "1f", "2/3", "1/3", 0.5], ["Ge", "1d", "1/3", "2/3", 0.5], ["Ge", "1e", "2/3", "1/3", 0]]}}, "notes_on_the_results": {"notes": ["No lower state came from starting with parallel or opposed spins."]}, "run_times": {"relaxation_and_ground_state": ["The learned potential PET-MAD, first guess at the structure, which DFT may not use (6 atoms): 12 s on 4 vCPUs (AMD EPYC).", "r²SCAN single point, 8 runs: from 9 s (6 atoms, 324 k-points, light settings) to 38 s (12 atoms, 162 k-points, spin-polarised, light settings) on 4 vCPUs (AMD EPYC), summing to 2.3 min.", "r²SCAN single point, 2 runs (12 atoms, 200 k-points, spin-polarised, light settings): 22 to 24 s each on 16 vCPUs (AMD EPYC).", "r²SCAN relaxation (6 atoms, 405 k-points, 5 steps): 16 s on 4 vCPUs (AMD EPYC).", "r²SCAN single point with band energies (6 atoms, 405 k-points, bands at 158 k-points): 24 s on 4 vCPUs (AMD EPYC).", "Together these used 25 vCPU-minutes."]}}